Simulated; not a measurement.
{"formula": "Ta3V3Ir2", "space_group": "R32", "property": "plasma frequency and Fermi velocity", "method": {"name": "r²SCAN", "program": "The DFT code and BoltzTraP2 26.3.1", "known_error": "In our tests on 28 metals, its plasma frequencies missed the measured ones by 13% in the median and were mostly too high, most of all in the magnets Fe and FeSn, at 1.7 and 2.6 times the measured."}, "notes": ["BoltzTraP2 interpolated the bands from 213 irreducible k-points. The sums over the Fermi surface are at 300 K, without spin–orbit coupling. The plasma frequency is Drude's, unscreened. All electrons are taken to have one mean free path λ, which isn't calculated. Correlations that make electrons heavier are left out."], "structure": {"cell": {"a": 7.01, "c": 8.614}, "sites": [["Ta", "9d", 0.7471, 0, 0], ["V", "9e", 0.2468, 0, 0.5], ["Ir", "6c", 0, 0, 0.2521]], "relaxed_in": "r²SCAN", "starting_structure": "a calculated one from the Open Quantum Materials Database"}, "values": {"plasma_frequency_eV": 3.77, "rms_fermi_velocity_1e5_m_per_s": 4.51, "resistivity_times_mean_free_path_1e-16_ohm_m2": 16.0, "lowest_plasma_frequency_eV": 3.75, "highest_plasma_frequency_eV": 3.78, "resistivity_times_mean_free_path_along_best_axis_1e-16_ohm_m2": 15.9, "resistivity_times_mean_free_path_along_worst_axis_1e-16_ohm_m2": 16.2}, "ground_state": {"method": "r²SCAN", "program": "dft", "energy_above_hull_meV_per_atom": 26, "magnetic_order": "none"}, "notes_on_the_results": {"notes": ["The plasma frequency is 3.78 eV in the ab plane and 3.75 along c, with a root mean square of 3.77. On their own k-mesh, these sums have 0.41 states per eV and atom at the Fermi level.", "The resistivity times λ is 15.9 × 10⁻¹⁶ Ω m² in the ab plane and 16.2 along c, with a harmonic mean of 16.0."]}, "run_times": {"this_property": ["r²SCAN single point with band energies (8 atoms, 500 k-points, bands at 88 k-points): 26 s on 4 vCPUs (AMD EPYC).", "r²SCAN single point with band energies, 2 runs (8 atoms, 500 k-points): 13 s (bands at 213 k-points) and 22 s (bands at 320 k-points) on 16 vCPUs (AMD EPYC).", "BoltzTraP2, band interpolation and Boltzmann transport, 2 runs (8 atoms, 6 bands): 3 s (213 irreducible k-points) and 4 s (88 irreducible k-points) on 4 vCPUs (AMD EPYC).", "Together these used 12 vCPU-minutes."]}}